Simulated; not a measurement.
{"material": "amorphous Al₀.₈Y₀.₂O₁.₅ on GaAs", "family": "amorphous insulators on silicon, germanium and other cubic channels", "design": {"channel": "GaAs", "host": "Al", "guest": "Y", "share": 0.2, "nitrogen": 0}, "what": "band alignment of amorphous Al₀.₈Y₀.₂O₁.₅ and GaAs(001), as the mean of 10 stacks", "method": "A stack is periodic, with two abrupt interfaces on GaAs(001), and has no native oxide, interlayer or hydrogen. No fixed charge is added. Both of the channel's faces end in Ga. The insulator has just enough extra anions to take the electrons of the faces' cut bonds. The insulator was melted and quenched between the faces by the learned potential PET-MAD, with every mass set to 25 u, under restraints that keep the channel whole, its back bonds free of anions, the anions apart and the film unpolarised. Then r²SCAN relaxed it for up to about eight steps at one k-point, with the channel's inner planes held, and lined up the two sides by the potentials at their atoms. The insulator's edges are medians over 6 cells of the glass alone, which PET-MAD quenched and r²SCAN relaxed. They are from PBE0 with 1/ε∞ of exact exchange, in one snapshot of PET-MAD's zero-point and 300 K vibrations. The channel's edges are HSE06's at r²SCAN's lattice, with the valence edge raised as spin–orbit coupling raises r²SCAN's. The code is our DFT code, but for the channel's lattice and spin–orbit shift and the glass's ε∞, which are VASP's. VASP is version 6.6.1, in our patched build r9 for the channel, and our patched build r10 for the permittivity. Stacks and cells of the glass are tested by their structures, with limits of our own, and those that fail are left out of the means. A stack fails if no chain of bonds leads through its insulator, if it holds a molecule of N₂, or if it partly crystallised. A cell of the glass fails for either of the last two reasons, and also counts as partly crystallised if neighbouring cations' bond-order vectors q₆ overlap by over 0.5 on average. One with a bond between two anions is also run in r²SCAN on 2×2×2 k-points, and fails unless it has a gap of at least 0.5 eV there. Any that fail several tests are counted under only one. The method's own check against measurements was made without these tests. PET-MAD gives forces in two ways, as the gradient of its energy and by a quicker direct prediction, which needn't agree with it. The glass alone was quenched with the gradient. The stacks, and the glasses in the method's own check against measurements, were quenched with the direct forces. On average, the middles of the stacks' films are 90% as dense as the glass. The optical permittivity is from r²SCAN in VASP.", "check_against_measurements": {"summary": "This method failed its check, against internal photoemission from one group on 12 channels and photoemission from seven groups on silicon. Between channels, a change in the insulator's conduction edge over the channel's valence edge was 0.68 eV off (root mean square), where 0.5 was allowed and predicting no change gives 0.70. A change of insulator was 0.69 eV off for electrons, against 0.64, and 0.87 for holes, against 0.92. Without silica, both were about twice as far off as predicting no change. Against internal photoemission, the conduction edges of insulators other than silica lay 0.5 eV too low on silicon, on average, and 0.5 eV too high on germanium. Barriers for holes were 0.7 eV too high on average, and Al₂O₃'s and HfO₂'s on silicon 0.9 to 2.3 eV too high. Nine of the alloy channels weren't compared, SiGe among them. The channel's gap, which the barrier for electrons subtracts, is unchecked, as are the density, the permittivity and the bonds.", "properties": {}}, "caveats": ["The potential feels no long-range field, and it sets where the ions near the interface end up, and so the interface's dipole. Melting eight pairs again in r²SCAN moved their mean barriers by up to 0.7 eV, and the standard errors leave that out.", "A stack has a gap if r²SCAN gives it over 0.3 eV at its one k-point. The others are averaged in, and the mean is unsound if they are the majority.", "By our own rule, a cell is partly crystallised if its cations' strongest Bragg peak is over half a perfect crystal's. Glassy ones have 0.15 to 0.4 of it, and some lie between.", "The hybrid's gaps of these glasses can miss those of real films by about 2 eV either way. Silica's is 9.9 eV against a measured 8.9 (Afanas'ev and Stesmans, 2000)."], "against_photoemission": "This very pair wasn't compared. In the check's Al₂O₃ on GaAs, the insulator's conduction edge over the channel's valence edge is 0.12 eV below one group's measured value, and the barrier for holes is 1.19 eV above what follows from that group's gap of the insulator. This design may miss by another amount.", "percent_of_stacks_with_a_gap": 100.0, "channel_gap_ev": 1.231, "values": {"electron_barrier_ev": 2.197, "hole_barrier_ev": 3.457, "insulator_gap_ev": 6.885, "density_g_cm3": 3.554, "optical_permittivity": 2.969}, "standard_errors_of_sampling": {"electron_barrier_ev": 0.106, "hole_barrier_ev": 0.108, "insulator_gap_ev": 0.071, "density_g_cm3": 0.039, "optical_permittivity": 0.029}, "standard_deviation_between_stacks_ev": 0.297, "with_the_glass_edges_from": {"r2scan": {"electron_barrier_ev": 1.461, "hole_barrier_ev": 1.853}, "hse06": {"electron_barrier_ev": 1.681, "hole_barrier_ev": 2.674}, "dielectric_dependent_pbe0_at_rest": {"electron_barrier_ev": 2.303, "hole_barrier_ev": 3.665}}, "tests_of_the_structures": {"stacks": {"calculated": 10, "passed": 10}, "cells_of_the_glass": {"calculated": 6, "passed": 6}}, "definitions": "The barrier for holes is the channel's valence edge less the insulator's, and that for electrons is the insulator's conduction edge less the channel's. By our own rule, the glass's valence edge passes over one filled level for every 20 anions, which in oxides usually puts it 0.2 to 0.7 eV under the highest, and with nitrogen can put it further. Its conduction edge passes over up to as many empty levels that are spread over fewer than ten atoms.", "run_times": ["r²SCAN and HSE06 on the channel's crystal in our DFT code (8 atoms): 46 s on 16 vCPUs (Intel Xeon).", "melt and quench of the insulator on the channel with PET-MAD, 10 runs (250 atoms): 612 to 1,715 s each on 16 vCPUs (AMD EPYC, Intel Xeon).", "r²SCAN relaxation of the stack in our DFT code, 10 runs (250 atoms): 239 to 473 s each on 16 vCPUs (AMD EPYC, Intel Xeon).", "melt, quench and vibrations of the glass with PET-MAD, on its energy's gradient, 6 runs (115 atoms): 5,129 to 5,191 s each on 4 vCPUs (AMD EPYC).", "r²SCAN relaxation of the glass in our DFT code, 6 runs (115 atoms): 86 to 581 s each on 16 vCPUs (AMD EPYC, Intel Xeon).", "levels of the glass in our DFT code, once with HSE06 and twice with dielectric-dependent PBE0, 6 runs (115 atoms): 126 to 533 s each on 16 vCPUs (AMD EPYC, Intel Xeon)."]}